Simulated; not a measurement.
{"formula": "BaMgGe2", "space_group": "Pnma", "property": "relaxed structure and formation energy", "method": {"name": "r²SCAN", "program": "dft", "known_error": "On alloys and other crystals with few anions or none in our tests, it missed measured formation enthalpies by 0.05 eV per atom and volumes by 1.5% on average. Its competing phases and elements may have used any of our builds. Put on one zero, their energies agreed within 0.13 meV per atom in nine of ten, but about one magnetic run in fifty ended in another state."}, "notes": ["A learned potential took the relaxation's first steps, and DFT finished it. No distortion of lower symmetry was looked for, except any that an order of spins or orbitals brings, so the crystal may be unstable against one.", "The hull is built from a list of measured and predicted phases of these elements, in the same method. Most of those were relaxed by a learned potential and then loosely by DFT, which in a few left the potential's cell as it was.", "The states at the Fermi level are averaged over about 0.1 eV.", "A label such as Ge1 counts that element's sites, in the structure's order.", "The formation energy is relative to bcc Ba, hcp Mg and diamond Ge.", "Our list of phases has no other structure of this formula, so none was compared."], "values": {"formation_energy_eV_per_atom": -0.536, "energy_above_hull_meV_per_atom": 49, "cohesive_energy_eV_per_atom": 3.41, "band_gap_eV": 0.0, "states_at_fermi_level_per_eV_per_atom": 0.17, "unenhanced_sommerfeld_coefficient_mJ_per_K2_per_mol_of_atoms": 0.4, "density_g_per_cm3": 4.92, "volume_Å3_per_atom": 25.88, "magnetic_order": "none", "dimensions_of_bonding": 3, "is_polar": false, "nearest_neighbours_Å": {"Ge–Ge": 2.6, "Mg–Ge": 2.74, "Ba–Ge": 3.39}, "neighbours": {"Ba": "9 Ge at 3.39 to 3.59 Å, 4 Mg (2 at 3.73 and 2 at 3.77 Å) and 4 Ba (2 at 4.14 and 2 at 4.24 Å)", "Mg": "5 Ge at 2.74 to 2.83 Å, 2 Mg at 3.58 Å and 4 Ba (2 at 3.73 and 2 at 3.77 Å)", "Ge1": "2 Ge at 2.60 Å, 2 Mg at 2.78 and 2.79 Å and 5 Ba (2 at 3.39, 2 at 3.53 and 1 at 3.56 Å)", "Ge2": "2 Ge at 2.60 Å, 3 Mg (1 at 2.74 and 2 at 2.83 Å) and 4 Ba (2 at 3.52, 1 at 3.55 and 1 at 3.59 Å)"}, "lowest_mixture_of_other_formulas": [{"formula": "BaMg2Ge2", "space_group": "I4/mmm", "share_of_atoms": 0.625, "formation_energy_eV_per_atom": -0.556, "structure_is_from": "the Materials Project"}, {"formula": "BaGe2", "space_group": "Pnma", "share_of_atoms": 0.375, "formation_energy_eV_per_atom": -0.631, "structure_is_from": "the Materials Project"}], "energy_above_that_mixture_meV_per_atom": 49}, "structure": {"cell": {"a": 8.381, "b": 4.243, "c": 11.646}, "sites": [["Ba", "4c", 0.1179, 0.25, 0.1271], ["Mg", "4c", 0.0166, 0.25, 0.6231], ["Ge", "4c", 0.1908, 0.25, 0.8261], ["Ge", "4c", 0.1963, 0.25, 0.4266]], "relaxed_in": "r²SCAN", "before_relaxation": {"source": "a calculated one from the Alexandria database", "space_group": "Pnma", "cell": {"a": 8.389, "b": 4.308, "c": 11.737}, "sites": [["Ba", "4c", 0.1215, 0.25, 0.1287], ["Mg", "4c", 0.015, 0.25, 0.6231], ["Ge", "4c", 0.1866, 0.25, 0.8279], ["Ge", "4c", 0.198, 0.25, 0.4269]]}}, "notes_on_the_results": {"notes": ["No moments survive from a start with parallel spins.", "It has no gap, as the valence and conduction bands overlap, by at least 0.47 eV."]}, "run_times": {"relaxation_and_ground_state": ["The learned potential PET-MAD, first guess at the structure, which DFT may not use (16 atoms): 10 s on 4 vCPUs (Intel Xeon).", "r²SCAN single point, 2 runs (16 atoms): 18 s (72 k-points, light settings) and 26 s (30 k-points, spin-polarised) on 4 vCPUs (AMD EPYC).", "r²SCAN single point, 2 runs (16 atoms): 9 s (216 k-points) and 11 s (72 k-points, spin-polarised, light settings) on 16 vCPUs (AMD EPYC).", "r²SCAN relaxation (16 atoms, 120 k-points, 7 steps): 13 s on 16 vCPUs (AMD EPYC).", "r²SCAN single point with band energies, 4 runs (16 atoms, 120 k-points): from 11 s (bands at 30 k-points) to 30 s (bands at 347 k-points) on 16 vCPUs (AMD EPYC), summing to 75 s.", "Together these used 32 vCPU-minutes."]}}